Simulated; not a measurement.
{"material": "amorphous SiO₂/largely crystalline HfO₂ with an oxide layer of 75% Ti and 25% V", "family": "dipole layers between amorphous silica and largely crystalline hafnia", "design": {"dopant": "V", "codopant": "Ti", "share": 75}, "added_cations_1e14_per_cm2": {"Ti": 5.44, "V": 1.81}, "method": "Learned potentials made this structure. NEP89 quenched the two films, and PET-MAD relaxed them, and then, with every mass set to 25 u, melted the middle of the stack at 5000 K, held it at 3200 K for 4.5 ps, cooled it to 1400 K in 9 ps and then to 100 K, and relaxed it. r²SCAN at 500 eV (PAW, Γ point, dipole correction) then relaxed it for up to 12 steps, towards 0.12 eV/Å. Atoms tagged 0 stayed where the potentials put them, and those tagged 2 moved as one body. The undoped stacks' and crystalline oxides' values were calculated beforehand in the DFT code, with the same PAW files. A threshold shift is the vacuum step of a blank, which is the same stack with a layer of HfO₂, less this stack's.", "check_against_measurements": "This method missed its check: for six elements, differences between mean shifts were 0.32 V off, where 0.25 was allowed and predicting no change gives 0.44. That supports a large change's direction, and not its size. The other quantities are unchecked. Measured with Ti alone, in other stacks: about +0.25 V for 1 nm of its oxide (Maeng et al., Applied Physics Letters 96, 082905, 2010). No measured shift was compared for V.", "limits": "There is no silicon channel, gate metal or fixed charge, and the layer was put at the interface by hand. The potentials have no explicit long-range electrostatics. PET-MAD's energies favour large dipoles more than r²SCAN's do, so it probably exaggerates differences between layers. The slab's free faces can set its gap. The melt's height is fixed by an assumed volume for each oxide, which the added thickness mostly repeats.", "note": "This is one small glass. Its step scatters from glass to glass by 0.6 to 1.2 V, depending on the layer, so only the mean of many is a prediction. A state's shares are as the DFT code divides it among the atoms, and another division would give other shares.", "zero_of_the_shifts": "The blank only adds HfO₂ to HfO₂, which should shift nothing, yet its vacuum step lies 0.26 ± 0.05 V from that of the stack with no layer, for an unknown cause. So the zero of these shifts is unsure by about that much, and those from the blank were mostly more negative than the measured ones. This layer's mean shift is negative from the blank and positive from the stack with no layer, so the calculation doesn't show which way it moves a threshold.", "threshold_shift_of_all_cells_V": {"mean": -0.18, "standard_error": 0.066, "cells": 126, "mean_from_the_stack_with_no_layer": 0.095}, "r2SCAN": {"vacuum_step_hafnia_less_silica_eV": -1.288, "slab_gap_eV": 2.095, "highest_filled_state_shares": {"O": 0.95, "Si": 0.0, "Hf": 0.03, "Ti": 0.02, "V": 0.0}, "lowest_empty_state_shares": {"O": 0.22, "Si": 0.0, "Hf": 0.02, "Ti": 0.04, "V": 0.72}, "threshold_shift_V": -0.001, "largest_force_left_eV_per_angstrom": 0.096, "dopants": {"Ti": {"effective_coordination_number": 4.5, "oxygen_bond_angstrom": 1.878, "share_of_its_oxygens_on_Si": 0.08, "share_of_its_oxygens_on_Hf": 0.83}, "V": {"effective_coordination_number": 4.19, "oxygen_bond_angstrom": 1.738, "share_of_its_oxygens_on_Si": 0.11, "share_of_its_oxygens_on_Hf": 0.67}}, "Si_O_Si_bridges": 46, "oxygens_on_one_Si": 4, "O_O_bonds": 0}, "structure_from_the_learned_potentials": {"cell_angstrom": [10.5, 10.5, 29.0], "elements": "O O O Si O Si Si Si Si O O O Si O O Si O O Si O Si O O Si O Si O Si O Si O O O O O Si O O Si O Si O O O O O O Si O O O O O O O Si O Si Si Si Si O Si O O O O O Si O O O O Hf O Hf Hf O O O O O O O O O Hf Hf O O O Hf O Hf O O O O Hf O Hf O O O Hf O Hf Hf O O O O Hf Hf Hf O Hf Hf O Hf O O O Hf Hf Hf O O O Hf O Hf O O O O O O O O Hf O O O O Ti O Ti O O O O O Ti O O O V O Ti O O Ti O Ti O O V O", "tags": "1010011110010111110000110000100011111101010100100001000111101011010101002212212212222111212111222221221121112122122111121111221212211121211112221111111111111111111111111", "positions_angstrom": [[3.292, 5.374, 9.705], [8.64, 5.703, 7.469], [2.241, 9.771, 9.081], [5.654, 4.928, 6.659], [6.681, 10.021, 8.768], [6.028, 0.969, 9.01], [0.804, 3.787, 12.023], [3.759, 6.308, 10.957], [1.822, 4.918, 9.195], [6.353, 4.644, 8.105], [8.553, 8.902, 7.35], [1.472, 2.328, 12.262], [1.719, 0.686, 8.45], [9.237, 8.509, 12.042], [8.205, 5.923, 12.016], [9.401, 10.005, 11.422], [4.643, 0.804, 9.828], [0.431, 10.47, 11.72], [2.967, 1.622, 5.88], [2.766, 3.223, 5.569], [8.082, 9.222, 8.848], [2.188, 3.916, 7.938], [9.22, 9.873, 9.79], [1.651, 0.978, 11.369], [8.873, 7.211, 5.321], [7.969, 4.474, 8.315], [9.904, 9.843, 5.309], [2.728, 4.519, 6.523], [7.299, 3.289, 12.019], [0.227, 0.651, 5.85], [0.451, 7.987, 6.691], [4.494, 1.259, 5.387], [10.031, 4.314, 15.684], [8.336, 0.653, 11.943], [8.37, 4.472, 9.861], [3.118, 8.419, 9.168], [1.488, 1.508, 9.825], [7.355, 7.979, 9.713], [8.563, 2.838, 5.927], [9.782, 6.656, 13.942], [8.208, 5.837, 5.898], [7.048, 1.797, 9.954], [2.876, 1.287, 7.475], [3.109, 0.342, 11.82], [8.455, 3.114, 7.541], [5.592, 3.574, 5.793], [3.562, 5.554, 12.345], [9.53, 8.482, 6.137], [0.432, 0.506, 7.466], [6.58, 5.996, 5.85], [1.726, 0.815, 5.188], [2.868, 7.682, 10.62], [4.114, 5.325, 6.784], [0.811, 6.047, 8.477], [7.326, 1.817, 5.512], [8.666, 7.223, 12.88], [5.438, 9.296, 11.35], [4.681, 0.245, 11.359], [5.788, 8.148, 10.202], [1.43, 6.865, 7.225], [7.135, 1.73, 11.587], [1.761, 5.754, 6.074], [8.362, 4.406, 11.48], [1.124, 4.347, 10.536], [8.563, 4.352, 5.242], [5.333, 6.715, 10.81], [5.712, 1.647, 7.626], [4.725, 8.508, 9.014], [5.797, 2.002, 6.055], [2.088, 6.882, 14.286], [2.737, 7.598, 7.855], [9.898, 2.016, 5.546], [8.176, 3.098, 21.998], [9.65, 10.096, 23.383], [7.354, 7.813, 13.626], [9.652, 3.097, 23.383], [1.812, 8.346, 22.28], [9.501, 8.38, 19.925], [0.446, 4.845, 23.751], [2.926, 6.596, 21.995], [4.177, 8.159, 19.622], [5.647, 6.598, 21.801], [8.505, 1.348, 23.811], [3.253, 4.847, 23.809], [8.174, 6.6, 21.999], [4.255, 1.339, 20.017], [5.245, 3.116, 19.724], [7.932, 1.386, 18.394], [0.445, 8.347, 23.754], [9.466, 4.886, 20.002], [5.646, 10.097, 21.802], [5.436, 10.098, 19.711], [7.182, 5.035, 16.56], [0.152, 6.62, 19.65], [0.399, 3.096, 21.795], [5.694, 1.346, 23.758], [2.928, 3.097, 21.995], [8.505, 8.349, 23.812], [4.4, 3.096, 23.385], [8.931, 9.773, 15.017], [7.063, 1.348, 22.287], [3.252, 1.348, 23.808], [3.4, 3.013, 14.385], [6.702, 6.673, 18.408], [7.064, 4.848, 22.285], [4.982, 5.871, 15.008], [5.233, 6.451, 19.75], [0.131, 10.103, 19.639], [0.396, 10.096, 21.796], [6.805, 10.164, 18.197], [0.397, 6.597, 21.796], [8.506, 4.849, 23.811], [7.996, 8.328, 18.477], [7.061, 8.348, 22.288], [1.815, 4.845, 22.28], [9.184, 3.316, 18.107], [3.396, 5.015, 14.265], [2.726, 4.892, 18.102], [1.496, 4.743, 19.985], [4.396, 10.096, 23.386], [1.539, 8.535, 20.096], [4.491, 5.837, 17.713], [1.091, 3.205, 17.839], [7.932, 4.927, 18.487], [1.814, 1.347, 22.279], [9.65, 6.597, 23.383], [1.549, 1.412, 20.031], [5.694, 4.846, 23.755], [1.213, 4.636, 13.377], [4.397, 6.595, 23.386], [5.649, 3.096, 21.801], [10.458, 10.317, 16.179], [3.26, 8.241, 16.731], [7.084, 7.97, 16.398], [3.252, 8.347, 23.807], [6.768, 8.445, 20.162], [0.445, 1.348, 23.751], [3.835, 10.166, 18.42], [3.638, 3.037, 18.379], [9.48, 1.35, 19.721], [0.096, 3.202, 19.723], [2.924, 10.097, 21.996], [8.174, 10.098, 21.999], [5.693, 8.347, 23.76], [2.134, 5.06, 16.023], [2.582, 1.536, 15.084], [0.546, 8.312, 16.086], [2.919, 1.285, 18.604], [1.387, 10.228, 18.006], [9.216, 6.593, 18.16], [1.883, 10.183, 14.84], [1.774, 6.732, 18.387], [9.34, 9.876, 17.903], [0.633, 5.751, 14.749], [6.775, 1.279, 20.181], [6.71, 4.815, 20.148], [6.185, 10.027, 14.805], [10.285, 2.96, 16.615], [9.137, 1.524, 16.582], [2.139, 8.41, 15.355], [9.71, 3.745, 12.069], [0.771, 1.819, 15.592], [2.727, 8.563, 18.484], [4.11, 4.856, 19.994], [5.956, 6.267, 16.493], [6.676, 2.992, 18.285], [5.702, 1.217, 12.182], [7.371, 8.986, 14.964], [3.174, 1.363, 16.652]]}, "structure_after_r2SCAN": {"cell_angstrom": [10.5, 10.5, 29.0], "elements": "O O O Si O Si Si Si Si O O O Si O O Si O O Si O Si O O Si O Si O Si O Si O O O O O Si O O Si O Si O O O O O O Si O O O O O O O Si O Si Si Si Si O Si O O O O O Si O O O O Hf O Hf Hf O O O O O O O O O Hf Hf O O O Hf O Hf O O O O Hf O Hf O O O Hf O Hf Hf O O O O Hf Hf Hf O Hf Hf O Hf O O O Hf Hf Hf O O O Hf O Hf O O O O O O O O Hf O O O O Ti O Ti O O O O O Ti O O O V O Ti O O Ti O Ti O O V O", "tags": "1010011110010111110000110000100011111101010100100001000111101011010101002212212212222111212111222221221121112122122111121111221212211121211112221111111111111111111111111", "positions_angstrom": [[3.303, 5.4, 9.659], [8.64, 5.703, 7.469], [2.221, 9.778, 9.076], [5.654, 4.928, 6.659], [6.681, 10.021, 8.768], [6.025, 0.973, 9.004], [0.799, 3.865, 12.012], [3.764, 6.355, 10.888], [1.831, 4.927, 9.179], [6.353, 4.644, 8.105], [8.553, 8.902, 7.35], [1.464, 2.396, 12.274], [1.719, 0.686, 8.45], [9.225, 8.58, 11.942], [8.183, 5.987, 11.963], [9.385, 10.084, 11.363], [4.629, 0.809, 9.798], [0.401, 10.56, 11.69], [2.967, 1.622, 5.88], [2.766, 3.223, 5.569], [8.082, 9.222, 8.848], [2.188, 3.916, 7.938], [9.218, 9.94, 9.738], [1.641, 1.046, 11.363], [8.873, 7.211, 5.321], [7.969, 4.474, 8.315], [9.904, 9.843, 5.309], [2.728, 4.519, 6.523], [7.288, 3.341, 12.005], [0.227, 0.651, 5.85], [0.451, 7.987, 6.691], [4.494, 1.259, 5.387], [9.924, 4.622, 15.51], [8.304, 0.702, 11.903], [8.389, 4.479, 9.852], [3.122, 8.448, 9.14], [1.497, 1.542, 9.81], [7.36, 8.002, 9.725], [8.563, 2.838, 5.927], [9.713, 6.854, 13.864], [8.208, 5.837, 5.898], [7.028, 1.836, 9.93], [2.876, 1.287, 7.475], [3.093, 0.399, 11.802], [8.455, 3.114, 7.541], [5.592, 3.574, 5.793], [3.53, 5.634, 12.274], [9.53, 8.482, 6.137], [0.432, 0.506, 7.466], [6.58, 5.996, 5.85], [1.726, 0.815, 5.188], [2.871, 7.721, 10.586], [4.114, 5.325, 6.784], [0.811, 6.047, 8.477], [7.326, 1.817, 5.512], [8.6, 7.33, 12.78], [5.414, 9.338, 11.331], [4.662, 0.292, 11.338], [5.783, 8.199, 10.177], [1.43, 6.865, 7.225], [7.109, 1.788, 11.56], [1.761, 5.754, 6.074], [8.353, 4.455, 11.471], [1.136, 4.367, 10.519], [8.563, 4.352, 5.242], [5.335, 6.755, 10.762], [5.712, 1.647, 7.626], [4.726, 8.544, 8.979], [5.797, 2.002, 6.055], [2.006, 7.122, 14.144], [2.737, 7.598, 7.855], [9.898, 2.016, 5.546], [7.975, 3.532, 21.788], [9.448, 10.531, 23.172], [7.287, 7.965, 13.484], [9.45, 3.531, 23.172], [1.611, 8.781, 22.069], [9.313, 8.79, 19.745], [0.244, 5.279, 23.54], [2.724, 7.031, 21.785], [4.003, 8.568, 19.393], [5.445, 7.033, 21.591], [8.303, 1.782, 23.601], [3.052, 5.281, 23.599], [7.973, 7.034, 21.789], [4.072, 1.775, 19.811], [5.088, 3.537, 19.511], [7.75, 1.81, 18.187], [0.244, 8.782, 23.543], [9.304, 5.303, 19.799], [5.444, 10.531, 21.591], [5.256, 10.523, 19.499], [7.088, 5.454, 16.358], [-0.007, 7.04, 19.433], [0.198, 3.53, 21.584], [5.492, 1.781, 23.548], [2.726, 3.531, 21.784], [8.304, 8.783, 23.601], [4.198, 3.53, 23.175], [8.792, 10.098, 14.798], [6.862, 1.782, 22.076], [3.051, 1.782, 23.598], [3.406, 3.256, 14.244], [6.579, 7.077, 18.222], [6.863, 5.282, 22.075], [4.89, 6.23, 14.843], [5.079, 6.878, 19.537], [-0.048, 10.508, 19.433], [0.195, 10.53, 21.586], [6.638, 10.586, 17.995], [0.196, 7.032, 21.586], [8.305, 5.284, 23.6], [7.839, 8.743, 18.289], [6.86, 8.782, 22.078], [1.613, 5.279, 22.069], [9.041, 3.72, 17.897], [3.348, 5.24, 14.187], [2.604, 5.299, 17.962], [1.319, 5.149, 19.755], [4.195, 10.531, 23.176], [1.355, 8.947, 19.879], [4.367, 6.255, 17.53], [0.955, 3.446, 17.672], [7.798, 5.342, 18.298], [1.612, 1.782, 22.068], [9.449, 7.032, 23.172], [1.369, 1.816, 19.843], [5.493, 5.28, 23.545], [1.203, 4.796, 13.301], [4.196, 7.03, 23.175], [5.448, 3.53, 21.59], [10.315, 10.658, 15.977], [3.113, 8.65, 16.516], [6.944, 8.376, 16.214], [3.051, 8.781, 23.597], [6.572, 8.867, 19.953], [0.244, 1.782, 23.54], [3.65, 10.584, 18.24], [3.51, 3.454, 18.148], [9.295, 1.75, 19.509], [-0.079, 3.594, 19.52], [2.723, 10.531, 21.785], [7.972, 10.532, 21.788], [5.492, 8.781, 23.55], [2.046, 5.329, 15.904], [2.45, 1.839, 14.877], [0.432, 8.68, 15.897], [2.734, 1.717, 18.405], [1.214, 10.628, 17.8], [9.081, 7.013, 17.948], [1.775, 10.51, 14.593], [1.629, 7.144, 18.182], [9.197, 10.237, 17.686], [0.588, 5.972, 14.616], [6.582, 1.722, 19.964], [6.533, 5.235, 19.941], [6.041, 10.234, 14.446], [10.155, 3.264, 16.438], [8.984, 1.878, 16.396], [2.004, 8.738, 15.121], [9.706, 3.806, 12.063], [0.626, 2.139, 15.38], [2.552, 8.985, 18.261], [3.934, 5.286, 19.794], [5.849, 6.665, 16.306], [6.528, 3.424, 18.074], [5.666, 1.294, 12.137], [7.263, 9.257, 14.714], [2.995, 1.702, 16.466]]}, "run_times": ["melt and quench of 2 cells with the learned potential PET-MAD, 64 runs (169 atoms): 1,965 to 6,290 s each on 4 vCPUs (AMD EPYC, Intel Xeon).", "r²SCAN relaxation, 128 runs (169 atoms): 113 to 1,026 s each on 16 vCPUs (AMD EPYC, Intel Xeon).", "HSE06 single point, 4 runs (169 atoms): 698 to 1,092 s each on 16 vCPUs (AMD EPYC, Intel Xeon)."]}